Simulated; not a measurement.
{"formula": "CuAl", "space_group": "P2_13", "property": "plasma frequency and Fermi velocity", "method": {"name": "r²SCAN", "program": "The DFT code and BoltzTraP2 26.3.1", "known_error": "In our tests on 28 metals, its plasma frequencies missed the measured ones by 13% in the median and were mostly too high, most of all in the magnets Fe and FeSn, at 1.7 and 2.6 times the measured."}, "notes": ["BoltzTraP2 interpolated the bands from 1848 irreducible k-points. The sums over the Fermi surface are at 300 K, without spin–orbit coupling. The plasma frequency is Drude's, unscreened. All electrons are taken to have one mean free path λ, which isn't calculated. Correlations that make electrons heavier are left out."], "caution": "The crystal's structure or ground state is in some doubt; see the notes after the results.", "values": {"plasma_frequency_eV": 4.54, "rms_fermi_velocity_1e5_m_per_s": 6.86, "resistivity_times_mean_free_path_1e-16_ohm_m2": 17.9}, "structure": {"cell": {"a": 4.741}, "sites": [["Cu", "4a", 0.1007, 0.1007, 0.1007], ["Al", "4a", 0.4005, 0.4005, 0.4005]], "relaxed_in": "r²SCAN", "starting_structure": "a calculated one from the Alexandria database"}, "ground_state": {"method": "r²SCAN", "program": "dft", "energy_above_hull_meV_per_atom": 72, "magnetic_order": "none"}, "notes_on_the_results": {"notes": ["On their own k-mesh, these sums have 0.22 states per eV and atom at the Fermi level.", "The remaining notes are on the crystal's structure and ground state.", "The crystal lies 72 meV per atom above another structure of this formula, a measured one (COD 9017528) in space group C2/m."]}, "run_times": {"this_property": ["r²SCAN single point with band energies, 2 runs (8 atoms, 432 k-points): 11 s (bands at 48 k-points) and 14 s (bands at 121 k-points) on 4 vCPUs (AMD EPYC).", "r²SCAN single point with band energies, 8 runs (8 atoms, 432 k-points): from 9 s (bands at 292 k-points) to 16 s (bands at 924 k-points) on 16 vCPUs (AMD EPYC), summing to 1.8 min.", "BoltzTraP2, band interpolation and Boltzmann transport, 5 runs (8 atoms, 4 bands): from 9 s (48 irreducible k-points) to 36 s (1,848 irreducible k-points) on 4 vCPUs (AMD EPYC), summing to 75 s.", "Together these used 35 vCPU-minutes."]}}